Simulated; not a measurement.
{"formula": "La4IrPdTe2", "space_group": "P2/m", "property": "plasma frequency and Fermi velocity", "method": {"name": "r²SCAN+rVV10", "program": "The DFT code and BoltzTraP2 26.3.1", "known_error": "In our tests on 28 metals, its plasma frequencies missed the measured ones by 13% in the median and were mostly too high, most of all in the magnets Fe and FeSn, at 1.7 and 2.6 times the measured."}, "notes": ["BoltzTraP2 interpolated the bands from 638 irreducible k-points. The sums over the Fermi surface are at 300 K, without spin–orbit coupling. The plasma frequency is Drude's, unscreened. All electrons are taken to have one mean free path λ, which isn't calculated. Correlations that make electrons heavier are left out.", "These are the figures of the magnetic order that is given, and can change much with that order."], "caution": "The crystal's structure or ground state is in some doubt; see the notes after the results.", "values": {"plasma_frequency_eV": 2.91, "rms_fermi_velocity_1e5_m_per_s": 3.5, "resistivity_times_mean_free_path_1e-16_ohm_m2": 22.8, "lowest_plasma_frequency_eV": 2.68, "highest_plasma_frequency_eV": 3.13, "resistivity_times_mean_free_path_along_best_axis_1e-16_ohm_m2": 20.9, "resistivity_times_mean_free_path_along_worst_axis_1e-16_ohm_m2": 27.4, "spin_polarisation_of_current_percent": -14}, "structure": {"cell": {"a": 7.432, "b": 4.285, "c": 8.029, "beta": 107.47}, "sites": [["La", "2m", 0.2496, 0, 0.786], ["La", "2n", 0.2296, 0.5, 0.2121], ["Ir", "1a", 0, 0, 0], ["Pd", "1e", 0.5, 0.5, 0], ["Te", "1f", 0, 0.5, 0.5], ["Te", "1g", 0.5, 0, 0.5]], "relaxed_in": "r²SCAN+rVV10", "starting_structure": "a calculated one from the Alexandria database"}, "ground_state": {"method": "r²SCAN+rVV10", "program": "dft", "energy_above_hull_meV_per_atom": 56, "magnetic_order": "ferromagnetic", "kind_of_order_is_decided_in_this_method": false}, "notes_on_the_results": {"notes": ["The plasma frequency is 3.13 eV along b, 2.89 at 17° from the normal to the ab plane and 2.68 at 17° from a, with a root mean square of 2.91.", "The resistivity times λ is 20.9 × 10⁻¹⁶ Ω m² at 12° from the normal to the ab plane, 21.2 along b and 27.4 at 12° from a, with a harmonic mean of 22.8.", "The mean plasma frequency is 1.90 eV for the majority spin and 2.20 eV for the minority spin, which add in squares. In these sums the two spins have 0.37 and 0.44 states per eV and atom, with root-mean-square velocities of 3.39 and 3.59 × 10⁵ m/s. With one relaxation time, the current's spin polarisation is 14%, in favour of the minority spin.", "The remaining notes are on the crystal's structure and ground state.", "DFT often gives a metal weak moments that the real one lacks, so this one's may not be real."]}, "run_times": {"this_property": ["r²SCAN+rVV10 single point with band energies, 5 runs (8 atoms, 384 k-points, spin-polarised): from 49 s (bands at 91 k-points) to 76 s (bands at 638 k-points) on 16 vCPUs (AMD EPYC), summing to 5.4 min.", "BoltzTraP2, band interpolation and Boltzmann transport, 3 runs (8 atoms, 8 bands): from 4 s (91 irreducible k-points) to 4 s (638 irreducible k-points) on 4 vCPUs (AMD EPYC), summing to 12 s.", "Together these used 88 vCPU-minutes."]}}